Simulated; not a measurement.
{"formula": "Ca3FeScSi3O12", "space_group": "Ia-3", "property": "electric field gradients and quadrupole couplings", "method": {"name": "r²SCAN+U (U = 2.5 eV on Fe)", "program": "dft", "known_error": "In our tests on 74 crystals, none a known magnet or with a U, 83 quadrupole couplings lay typically 10% from the measured ones, but small ones can be far off, and in four salts with nearly degenerate d orbitals Fe's Mössbauer splittings were mostly 1.6 to 3 times too large."}, "notes": ["The gradients are for atoms at rest. Vzz is the tensor's principal value of largest size. A coupling is the size of eQVzz/h, for the isotope's tabulated quadrupole moment Q (Stone, IAEA, INDC(NDS)-0833, 2021). A site's number counts its element's sites in the structure's order.", "The gradients are those of the magnetic state, whose order, uneven filling of the orbitals or slight distortion can give a site a gradient or an asymmetry that the structure's symmetry forbids. Where it makes a site's atoms differ, the largest is given. An NQR line leaves out the hyperfine field of that order, which would split it.", "The remaining notes are on the crystal's structure and ground state.", "In our tests on oxides, the gap in r²SCAN with a U missed measured ones by 0.5 eV on average, and was about as often too wide as too narrow.", "r²SCAN+U can choose the wrong magnetic order, or give one to a crystal that really has none."], "values": {"sites": {"Ca": {"Vzz_1e21_V_per_m2": -3.39, "asymmetry": 0.34, "isotope": "43Ca", "quadrupole_coupling_size_MHz": 3.34, "highest_NQR_line_MHz": 0.707}, "Fe": {"Vzz_1e21_V_per_m2": 2.76, "asymmetry": 0.0}, "Sc": {"Vzz_1e21_V_per_m2": 2.29, "asymmetry": 0.0, "Vzz_axis": "along ⟨111⟩", "isotope": "45Sc", "quadrupole_coupling_size_MHz": 12.2, "highest_NQR_line_MHz": 2.61}, "Si": {"Vzz_1e21_V_per_m2": -1.68, "asymmetry": 0.51}, "O1": {"Vzz_1e21_V_per_m2": 6.56, "asymmetry": 0.43, "isotope": "17O", "quadrupole_coupling_size_MHz": 4.06, "highest_NQR_line_MHz": 1.18}, "O2": {"Vzz_1e21_V_per_m2": 5.77, "asymmetry": 0.24, "isotope": "17O", "quadrupole_coupling_size_MHz": 3.57, "highest_NQR_line_MHz": 1.06}}}, "structure": {"cell": {"a": 12.156}, "sites": [["Ca", "24d", 0.1251, 0, 0.25], ["Fe", "8a", 0, 0, 0], ["Sc", "8b", 0.25, 0.25, 0.25], ["Si", "24d", 0.3767, 0, 0.25], ["O", "48e", 0.0383, 0.0485, 0.656], ["O", "48e", 0.0916, 0.1991, 0.2914]], "relaxed_in": "r²SCAN+U (U = 2.5 eV on Fe)", "starting_structure": "a calculated one from the Materials Project"}, "ground_state": {"method": "r²SCAN+U", "program": "dft", "energy_above_hull_meV_per_atom": 2, "magnetic_order": "antiferromagnetic"}, "notes_on_the_results": {"notes": ["Among the atoms of Sc, Vzz lies along 4 different directions."]}, "run_times": {"this_property": ["r²SCAN+U single point with electric field gradients (160 atoms, 32 k-points, spin-polarised): 2.6 min on 16 vCPUs (Intel Xeon)."]}}